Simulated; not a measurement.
{"material": "Two layers of WSe₂, parallel, at +2% biaxial strain", "series": ["Two layers of WSe₂, parallel: the biaxial strain changes"], "method": "Plane-wave PAW DFT in VASP, with static nuclei and a dipole correction, for a free-standing stack. It's relaxed in r²SCAN+rVV10 at 380 eV and 12×12 k-points, and again in each of rev-vdW-DF2, optB86b-vdW and LDA, on that method's own lattice. The lattice is the lone layer's, with the stated strain (positive is tensile). HSE06-D3(BJ) gives single points on the r²SCAN+rVV10 structures, at 350 eV and 9×9 k-points. Levels are generalised Kohn–Sham ones, on the mesh and the lines of symmetry, or for HSE06 on its mesh and at the main method's edges and valleys. Spin–orbit coupling is left out unless it's named, and starts with spin were tried in r²SCAN+rVV10. Each layer's type of structure is assumed, and it may never have been made in that form. The whole upper layer is shifted along the cell's long diagonal, and at each shift only its mean place in the plane is held. Each stacking keeps its symmetry, which in the hollows is threefold. Barriers and stresses are read from a Fourier series through those energies and slopes. Real bilayers switch by moving their walls, so the barrier gives no coercive field. The FFT grids are set by hand, so that compared runs share them, and VASP warns wherever one is under its accurate size.", "definitions": "In the eclipsed stacking the facing anions lie over each other, and the hollow ones are a third and two thirds of the cell's long diagonal from it. A stacking's letters are its planes' sites from the bottom, with capitals for the anions and a space between layers. Two layers are parallel if the sites run the same way from the first plane of each to its second. The binding energy is against the layers alone on the same lattice, per area of one interface, and a spacing is between the facing planes of atoms. The potential's step is the electrostatic potential in the vacuum above less that below, and so is positive where the dipole points up. An electron's vacuum level is that much higher below than above. The polarisation is the dipole per area, which is ε₀ times the step. The moved electrons are those that cross the middle of a gap as the layers are put together.", "known_errors": ["Against measurements, r²SCAN+rVV10's mean absolute error, as a share of their mean, is 16% for the steps of BN's and four dichalcogenides' parallel stacks of 2 to 6 layers (chiefly Wang et al., arXiv:2108.07659, and Cao et al., arXiv:2407.20303; 14 values, mostly too low; 18% in changes between like cases, with 13 of 16 the right way; mark met); 2.8% for a BN bilayer's steps up to 1.7 GPa (arXiv:2609.30491; 5 values, mostly too high; 13% in changes between like cases, with 10 of 10 the right way; mark met); 6% for the splittings at K between the layers of WSe₂ (2 values; 36% in changes between like cases, with 1 of 1 the right way; mark met); 7% for bilayers' shear modes (10 values, mostly too low; 29% in changes between like cases, with 4 of 4 the right way; mark met); 6% for their breathing modes (7 values, mostly too low; 48% in changes between like cases, with 5 of 5 the right way; mark met); 51% for a shear wall's width in WS₂ (Weston et al., arXiv:1911.12664, who don't define it; 1 value, too high; mark missed); 0.3% for hexagonal layers' lattice constants, against their bulk crystals' (11 values, mostly too high; 2.2% in changes between like cases, with 53 of 53 the right way; mark met); 1.6% for the distances between layers' middles, against their bulk crystals' (13 values, mostly too high; 3.4% in changes between like cases, with 67 of 67 the right way; mark met). The marks are our own, and were set beforehand.", "Barriers and binding energies weren't checked against measurements. In an early sample of these bilayers, the bridge's energy differs from the RPA's by 6% (40 cases, and 30% at worst) in r²SCAN+rVV10, and by 77% (40 cases, mostly above, and 124% at worst) in HSE06-D3(BJ). Neither the RPA nor HSE06-D3(BJ) has its own spacings, on which that energy depends steeply.", "The LDA has no long-range dispersion. Its binding energies in an early sample of bilayers differ from r²SCAN+rVV10's by 34% (144 cases, mostly below, and 50% at worst).", "In an early sample, Quantum ESPRESSO differs from VASP by 7% (47 cases, mostly below, and at worst −9.9 against +1.9 mV) in the step, and 11% (56 cases, mostly below, and 18% at worst) in the bridge's energy. Each such percentage is the sum of the differences' sizes over the sum of the values'. A later case can differ by more than the sample's worst.", "A Janus layer's own step differs between the codes through Quantum ESPRESSO's potentials, which were made for PBE. In one MoSSe layer its step is 11% under VASP's with PseudoDojo's and 5% over with SG15's, while harder potentials move VASP's by under 2%.", "Band edges and gaps weren't checked against measurements. These methods' gaps, HSE06's included, are usually under a free layer's quasiparticle gap."], "layers_from_the_bottom": [{"layer": "WSe₂", "structure": "trigonal prismatic (H)", "r²SCAN+rVV10": {"own_lattice_constant_A": 3.303, "strain_percent": 2.0, "size_of_its_own_step_V": 0.0}}], "symmetry": "The two hollow stackings are each other's mirror images, with the same energy and opposite dipoles. So only the first is listed, and the bridge and the eclipsed stacking have no vertical dipole.", "lattice_constant_A": {"r²SCAN+rVV10": 3.369, "rev-vdW-DF2": 3.365, "optB86b-vdW": 3.363, "LDA": 3.317}, "binding_energy_in_the_lower_hollow_meV_per_A2": {"r²SCAN+rVV10": 20.78, "LDA": 12.87}, "stackings": {"first hollow": {"sites": "AbA BcB", "spacing_A": {"r²SCAN+rVV10": 3.253, "rev-vdW-DF2": 3.151, "optB86b-vdW": 3.164, "LDA": 3.036}, "potential's_step_mV": {"r²SCAN+rVV10": -53.9, "rev-vdW-DF2": -61.1, "optB86b-vdW": -58.2, "LDA": -77.0, "HSE06-D3(BJ)": -50.8}, "upward_force_left_on_the_upper_layer_eV_per_A_per_cell": {"HSE06-D3(BJ)": -0.163}, "electrons_moved_up_1e12_per_cm2": {"r²SCAN+rVV10": [1.66]}, "rise_of_the_mean_potential_at_the_atoms_between_the_layers_mV": {"r²SCAN+rVV10": -53.1, "rev-vdW-DF2": -59.8, "rev-vdW-DF2 with spin–orbit coupling": -58.9, "optB86b-vdW": -56.9, "LDA": -75.0, "HSE06": -50.1}, "shear_mode_of_rigid_layers_per_cm": {"r²SCAN+rVV10": 14.2, "optB86b-vdW": 15.1, "LDA": 17.0}, "breathing_mode_of_rigid_layers_per_cm": {"r²SCAN+rVV10": 24.7, "rev-vdW-DF2": 25.8, "optB86b-vdW": 25.4, "LDA": 26.4}, "gap_eV": {"r²SCAN+rVV10": 1.093, "rev-vdW-DF2": 1.062, "rev-vdW-DF2 with spin–orbit coupling": 0.976, "optB86b-vdW": 1.087, "LDA": 1.07, "HSE06": 1.441}, "valence_and_conduction_edges_against_the_vacuum_above_eV": {"r²SCAN+rVV10": [-5.139, -4.046], "rev-vdW-DF2": [-5.146, -4.083], "rev-vdW-DF2 with spin–orbit coupling": [-5.104, -4.128], "optB86b-vdW": [-5.108, -4.021], "LDA": [-5.119, -4.048], "HSE06": [-5.319, -3.877]}, "their_places": {"r²SCAN+rVV10": ["Γ, with 46% and 54% on the layers from the bottom", "K, with 100% and 0% on the layers from the bottom"], "rev-vdW-DF2 with spin–orbit coupling": ["Γ, with 46% and 54% on the layers from the bottom", "K, with 100% and 0% on the layers from the bottom"], "HSE06": ["Γ, with 46% and 54% on the layers from the bottom", "K, with 100% and 0% on the layers from the bottom"]}, "splitting_of_the_top_two_filled_levels_at_K_meV": {"r²SCAN+rVV10": 61.0, "rev-vdW-DF2": 70.0, "rev-vdW-DF2 with spin–orbit coupling": 70.0, "optB86b-vdW": 66.0, "LDA": 90.0, "HSE06": 57.0}}, "bridge": {"sites": "midway between the hollows", "energy_over_the_first_hollow_meV_per_cell": {"r²SCAN+rVV10": 15.73, "LDA": 20.49, "HSE06-D3(BJ)": 30.11}, "spacing_A": {"r²SCAN+rVV10": 3.36, "LDA": 3.183}, "upward_force_left_on_the_upper_layer_eV_per_A_per_cell": {"HSE06-D3(BJ)": -0.15}}, "eclipsed": {"sites": "AbA AbA", "energy_over_the_first_hollow_meV_per_cell": {"r²SCAN+rVV10": 74.29, "LDA": 75.58, "HSE06-D3(BJ)": 146.17}, "spacing_A": {"r²SCAN+rVV10": 3.882, "rev-vdW-DF2": 3.797, "optB86b-vdW": 3.802, "LDA": 3.809}, "upward_force_left_on_the_upper_layer_eV_per_A_per_cell": {"HSE06-D3(BJ)": -0.121}}}, "sliding_between_the_hollows": {"change_in_the_step_from_the_first_to_the_second_mV": {"r²SCAN+rVV10": 107.9, "rev-vdW-DF2": 122.2, "optB86b-vdW": 116.4, "LDA": 154.1, "HSE06-D3(BJ)": 101.6}, "half_the_change_in_polarisation_pC_per_m": {"r²SCAN+rVV10": 0.478, "rev-vdW-DF2": 0.541, "optB86b-vdW": 0.515, "LDA": 0.682, "HSE06-D3(BJ)": 0.45}, "methods_agree_on_that_change's_sign": "yes", "barrier_from_the_lower_hollow_meV_per_cell": {"r²SCAN+rVV10": 15.73, "LDA": 20.49}, "barrier_from_the_lower_hollow_meV_per_A2": {"r²SCAN+rVV10": 1.6, "LDA": 2.15}, "largest_shear_stress_out_of_the_lower_hollow_MPa": {"r²SCAN+rVV10": 416.0, "LDA": 576.0}}, "lone_wall_between_opposite_domains": {"model": "These are worked out from each method's sliding curve and the layer's stiffness, by the continuum Frenkel–Kontorova model of two flat sheets that share the strain, and not from a cell with a wall in it. A shear wall runs along the slip, and a tensile one across it. The width is the slip over its steepest gradient.", "layer's_C11_and_C12_N_per_m": {"r²SCAN+rVV10": [114.7, 23.4], "rev-vdW-DF2": [107.4, 20.1], "optB86b-vdW": [108.2, 20.3], "LDA": [114.5, 20.9]}, "shear_wall's_energy_eV_per_nm": {"r²SCAN+rVV10": 0.876, "optB86b-vdW": 0.905, "LDA": 1.026}, "shear_wall's_width_nm": {"r²SCAN+rVV10": 4.1, "optB86b-vdW": 3.82, "LDA": 3.53}, "tensile_wall's_energy_eV_per_nm": {"r²SCAN+rVV10": 1.389, "optB86b-vdW": 1.421, "LDA": 1.604}, "tensile_wall's_width_nm": {"r²SCAN+rVV10": 6.51, "optB86b-vdW": 6.0, "LDA": 5.52}}, "r²SCAN+rVV10_along_the_long_diagonal": {"shift_from_the_eclipsed_stacking_A": [0.0, 0.973, 1.945, 2.432, 2.918], "energy_meV_per_cell": [74.29, 47.06, 0.0, 8.96, 15.73], "spacing_A": [3.882, 3.619, 3.253, 3.311, 3.36], "potential's_step_mV": [0.0, -8.9, -53.9, -34.9, 0.0]}, "r²SCAN+rVV10_structure_in_the_first_hollow": {"cell_A": [[2.9178, -1.6846, 0.0], [2.9178, 1.6846, 0.0], [0.0, 0.0, 24.0]], "fractional_positions": {"Se": "0.0000 0.0000 0.2952; 0.0000 0.0000 0.4322; 0.3333 0.3333 0.5678; 0.3333 0.3333 0.7048", "W": "0.3333 0.3333 0.3637; 0.6667 0.6667 0.6363"}}, "run_times": ["r²SCAN+rVV10 relaxation in VASP, 8 runs (3 to 6 atoms): 34 to 293 s each on 8 vCPUs (AMD EPYC).", "r²SCAN+rVV10 relaxation in VASP, 4 runs (6 atoms): 190 to 276 s each on 16 vCPUs (AMD EPYC, Intel Xeon).", "r²SCAN+rVV10 single point and bands in VASP (6 atoms): 110 s on 16 vCPUs (AMD EPYC).", "r²SCAN+rVV10 single points in VASP (6 atoms): 426 s on 8 vCPUs (Intel Xeon).", "rev-vdW-DF2 relaxation in VASP, 10 runs (3 to 6 atoms): 22 to 221 s each on 8 vCPUs (AMD EPYC, Intel Xeon).", "rev-vdW-DF2 single point and bands in VASP (6 atoms): 78 s on 8 vCPUs (AMD EPYC).", "rev-vdW-DF2 single point and bands with spin–orbit coupling in VASP (6 atoms): 143 s on 16 vCPUs (Intel Xeon).", "rev-vdW-DF2 single points in VASP (6 atoms): 163 s on 8 vCPUs (AMD EPYC).", "optB86b-vdW relaxation in VASP, 10 runs (3 to 6 atoms): 33 to 228 s each on 8 vCPUs (AMD EPYC, Intel Xeon).", "optB86b-vdW single point and bands in VASP (6 atoms): 65 s on 8 vCPUs (AMD EPYC).", "optB86b-vdW single points in VASP (6 atoms): 158 s on 8 vCPUs (AMD EPYC).", "LDA relaxation in VASP, 10 runs (3 to 6 atoms): 15 to 265 s each on 8 vCPUs (AMD EPYC).", "LDA single point and bands in VASP (6 atoms): 66 s on 8 vCPUs (AMD EPYC).", "LDA single points in VASP (6 atoms): 150 s on 8 vCPUs (AMD EPYC).", "HSE06-D3(BJ) single point in VASP, 3 runs (6 atoms): 534 to 943 s each on 32 vCPUs (AMD EPYC).", "r²SCAN+rVV10 single points with spin in VASP (6 atoms): 401 s on 8 vCPUs (AMD EPYC).", "r²SCAN+rVV10 single points of the layers, together and alone, in VASP (6 atoms): 165 s on 8 vCPUs (AMD EPYC)."]}